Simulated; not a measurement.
{"formula": "ZnFe2O4", "space_group": "R3m", "property": "relaxed structure and formation energy", "method": {"name": "r²SCAN+U (U = 2.5 eV on Fe)", "program": "dft", "known_error": "On oxides and halides with a U in our tests, it missed measured formation enthalpies by 0.03 eV per atom and volumes by 1% on average. Its competing phases and elements may have used any of our builds. Put on one zero, their energies agreed within 0.13 meV per atom in nine of ten, but about one magnetic run in fifty ended in another state."}, "notes": ["A learned potential took the relaxation's first steps, and DFT finished it. No distortion of lower symmetry was looked for, except any that an order of spins or orbitals brings, so the crystal may be unstable against one.", "The hull is built from a list of measured and predicted phases of these elements, in the same method. Most of those were relaxed by a learned potential and then loosely by DFT, which in a few left the potential's cell as it was.", "The energies of the metals with a U, and of O₂, F₂ and Cl₂, each have a shift that is fitted to measured formation enthalpies.", "A label such as Zn1 counts that element's sites, in the structure's order.", "The formation energy is relative to hcp Zn, Fe's fitted energy and O₂'s fitted energy.", "The relaxed crystal is itself among the listed phases, one from the Materials Project.", "In our tests on oxides, the gap in r²SCAN with a U missed measured ones by 0.5 eV on average, and was about as often too wide as too narrow.", "r²SCAN+U can choose the wrong magnetic order, or give one to a crystal that really has none."], "values": {"formation_energy_eV_per_atom": -1.688, "energy_above_hull_meV_per_atom": 18, "band_gap_eV": 1.79, "gap_is_direct": false, "least_direct_gap_eV": 2.06, "density_g_per_cm3": 5.34, "volume_Å3_per_atom": 10.7, "magnetic_order": "ferrimagnetic", "kind_of_order_is_decided_in_this_method": true, "net_moment_μB_per_formula_unit": 5.0, "dimensions_of_bonding": 3, "is_polar": true, "nearest_neighbours_Å": {"Fe–O": 1.9, "Zn–O": 1.95}, "neighbours": {"Zn1": "6 O (3 at 2.07 and 3 at 2.11 Å) [ZnO₆ octahedron, angles 85 to 95°]", "Zn2": "4 O (3 at 1.95 and 1 at 1.98 Å) [ZnO₄ tetrahedron]", "Fe1": "4 O (3 at 1.90 and 1 at 1.93 Å) [FeO₄ tetrahedron]", "Fe2": "6 O at 1.99 to 2.08 Å [FeO₆ octahedron, angles 86 to 94°]", "O1": "1 Zn at 1.98 Å and 3 Fe at 2.03 Å", "O2": "4 Fe (1 at 1.93 and 3 at 2.08 Å)", "O3": "2 Zn at 1.95 and 2.07 Å and 2 Fe at 1.99 Å", "O4": "3 Fe (1 at 1.90 and 2 at 2.05 Å) and 1 Zn at 2.11 Å"}, "shortest_distances_of_other_pairs_Å": {"Zn–Fe": 2.95, "Fe–Fe": 2.95, "Zn–Zn": 3.5}, "lowest_mixture_of_other_formulas": [{"formula": "Fe2O3", "space_group": "R-3c", "share_of_atoms": 0.714, "formation_energy_eV_per_atom": -1.703, "structure_is_from": "the Materials Project"}, {"formula": "ZnO", "space_group": "P6_3mc", "share_of_atoms": 0.286, "formation_energy_eV_per_atom": -1.71, "structure_is_from": "the Materials Project"}], "energy_above_that_mixture_meV_per_atom": 17}, "measured": ["Measured on ZnFe2O4 (spinel, Fd-3m): band gap 1.92 eV.", "Measured on ZnFe2O4 (franklinite, Fd-3m): density 5.21 g/cm³.", "Measured on ZnFe2O4 (spinel, Fd-3m): density 5.33 g/cm³ (X-ray density).", "Measured on ZnFe2O4 (spinel, Fd-3m): density 5200 kg/m³.", "Measured on ZnFe2O4 (Fd-3m): formation enthalpy -1169.4 kJ/mol, or -1.7314 eV/atom.", "Measured on ZnFe2O4 (Fd-3m): formation enthalpy -281.7 kcal/mol (298 K).", "Measured on ZnFe2O4 (Fd-3m): formation enthalpy -1179 kJ/mol (298 K).", "Measured on ZnFe2O4 (Fd-3m): optical gap 1.92 eV.", "Measured on ZnFe2O4 (spinel, Fd-3m): smallest direct gap 2.3 eV (optical).", "Measured on ZnFe2O4 (Fd-3m): volume 10.74 Å³/atom (diffraction)."], "structure": {"cell": {"a": 5.965, "c": 14.586}, "sites": [["Zn", "3a", 0, 0, 0], ["Zn", "3a", 0, 0, 0.377], ["Fe", "3a", 0, 0, 0.6214], ["Fe", "9b", 0.1686, 0.8314, 0.8316], ["O", "3a", 0, 0, 0.2411], ["O", "3a", 0, 0, 0.7537], ["O", "9b", 0.1556, 0.8444, 0.0891], ["O", "9b", 0.1733, 0.8267, 0.5767]], "relaxed_in": "r²SCAN+U (U = 2.5 eV on Fe)", "before_relaxation": {"source": "a calculated one from the Materials Project", "space_group": "R3m", "cell": {"a": 6.055, "c": 14.797}, "sites": [["Zn", "3a", 0, 0, 0], ["Zn", "3a", 0, 0, 0.3775], ["Fe", "3a", 0, 0, 0.6208], ["Fe", "9b", 0.1693, 0.8307, 0.8317], ["O", "3a", 0, 0, 0.2408], ["O", "3a", 0, 0, 0.7552], ["O", "9b", 0.1554, 0.8446, 0.0903], ["O", "9b", 0.1741, 0.8259, 0.5772]]}}, "notes_on_the_results": {"notes": ["Through its 6 O, Zn1 shares edges with 6 Fe, and corners with 3 Zn (Zn–O–Zn 121°) and 3 Fe. Through its 4 O, Zn2 shares corners with 3 Zn (Zn–O–Zn 121°) and 9 Fe. Through its 4 O, Fe1 shares corners with 3 Zn and 9 Fe (Fe–O–Fe 123°). Through its 6 O, Fe2 shares edges with 2 Zn and 4 Fe, and corners with 3 Zn and 3 Fe (Fe–O–Fe 123°).", "The crystal lies 18 meV per atom above another structure of this formula, one from the Materials Project in space group Fd-3m. That structure has a formation energy of −1.705 eV per atom and 10.8 Å³ per atom, and is listed with 14 atoms in its primitive cell. On its own mesh of k-points, that structure's gap is 1.9 eV in r²SCAN+U (a full calculation may find another magnetic order, and a gap that differs by about 1 eV).", "Occupations of the d shells' natural orbitals, out of 1 for each spin, with U = 2.5 eV on Fe: Fe1, majority 0.99 × 5 and minority 0.21 × 2, 0.20, 0.13 × 2; Fe2, majority 1.00 × 3, 0.99 × 2 and minority 0.27 × 2, 0.10, 0.08 × 2.", "The band gap runs from the top of the valence bands at Γ in the majority spin to the bottom of the conduction bands at Γ in the other. The least direct gap within one spin lies at the zone-boundary point k = (0, 0.5, 1). Here k is in the reciprocal axes of the conventional cell."]}, "run_times": {"relaxation_and_ground_state": ["The learned potential PET-OMat, first guess at the structure, which DFT may not use (14 atoms): 13 s on 4 vCPUs (AMD EPYC).", "r²SCAN+U single point, 10 runs: from 5 s (14 atoms, 50 k-points, spin-polarised, light settings) to 20 s (14 atoms, 4×4×4 k-mesh, spin-polarised) on 4 vCPUs (AMD EPYC), summing to 97 s.", "r²SCAN+U single point, 5 runs (spin-polarised): from 9 s (28 atoms, 32 k-points, light settings) to 15 s (14 atoms, 7×7×7 k-mesh) on 16 vCPUs (AMD EPYC), summing to 57 s.", "r²SCAN+U relaxation, 2 runs (14 atoms, 4×4×4 k-mesh, spin-polarised): 13 s (6 steps) and 24 s (5 steps) on 4 vCPUs (AMD EPYC).", "r²SCAN+U single point with band energies, 2 runs (14 atoms, 7×7×7 k-mesh, spin-polarised): 15 s (bands at 19 k-points) and 23 s (bands at 62 k-points) on 16 vCPUs (AMD EPYC).", "Together these used 35 vCPU-minutes."]}}